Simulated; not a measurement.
{"formula": "YSnGe", "space_group": "Cmcm", "property": "electric field gradients and quadrupole couplings", "method": {"name": "r²SCAN", "program": "dft", "known_error": "In our tests on 74 crystals, 83 quadrupole couplings of various elements lay typically 10% from the measured ones, and within 25% four times in five, though small ones can be far off."}, "notes": ["The gradients are for atoms at rest. Vzz is the tensor's principal value of largest size. A coupling is the size of eQVzz/h, for the isotope's tabulated quadrupole moment Q (Stone, IAEA, INDC(NDS)-0833, 2021).", "Spin–orbit coupling is left out, which can move the gradients at and beside Sn. In our tests it moved some heavy elements' by next to nothing, and Bi's in Bi₂Se₃ by over half."], "caution": "Some of these results are doubtful; see the notes after them.", "structure": {"cell": {"a": 4.244, "b": 16.739, "c": 4.034}, "sites": [["Y", "4c", 0, 0.096, 0.25], ["Sn", "4c", 0, 0.7439, 0.25], ["Ge", "4c", 0, 0.4504, 0.25]], "relaxed_in": "r²SCAN", "starting_structure": "a calculated one from the Materials Project"}, "values": {"sites": {"Y": {"Vzz_1e21_V_per_m2": -1.64, "asymmetry": 0.94}, "Sn": {"Vzz_1e21_V_per_m2": -17.7, "asymmetry": 0.17}, "Ge": {"Vzz_1e21_V_per_m2": -10.6, "asymmetry": 0.6, "Vzz_axis": "along a", "isotope": "73Ge", "quadrupole_coupling_size_MHz": 50.4, "highest_NQR_line_MHz": 8.15}}}, "ground_state": {"method": "r²SCAN", "program": "dft", "energy_above_hull_meV_per_atom": 0, "magnetic_order": "none"}, "notes_on_the_results": {"notes": ["By Löwdin's projections, Ge's p orbital along the axis of Vzz holds 1.13 electrons, and the two across it 0.88 each on average. These counts move charge from anions to cations, so they compare only between sites with like neighbours, and to about 0.03 electron. In our tests such counts followed large changes of a gradient, but not always those of about 10%.", "At Y and Sn, a coarser mesh of k-points may change the gradient by up to a quarter, or by 0.04 × 10²¹ V/m² where it is small.", "Where the asymmetry is near 1, Vzz's sign and axis say little."]}, "run_times": {"this_property": ["r²SCAN single point with electric field gradients, 2 runs (6 atoms): 11 s (1,404 k-points) and 29 s (2,816 k-points) on 16 vCPUs (AMD EPYC).", "r²SCAN single point (6 atoms, 576 k-points): 24 s on 4 vCPUs (AMD EPYC).", "Together these used 12 vCPU-minutes."]}}